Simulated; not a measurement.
{"formula": "LaMg4", "space_group": "I4/m", "property": "electric field gradients and quadrupole couplings", "method": {"name": "r²SCAN", "program": "dft", "known_error": "In our tests on 74 crystals, 83 quadrupole couplings of various elements lay typically 10% from the measured ones, and within 25% four times in five, though small ones can be far off."}, "notes": ["The gradients are for atoms at rest. Vzz is the tensor's principal value of largest size. A coupling is the size of eQVzz/h, for the isotope's tabulated quadrupole moment Q (Stone, IAEA, INDC(NDS)-0833, 2021)."], "caution": "Some of these results are doubtful; see the notes after them.", "structure": {"cell": {"a": 7.094, "c": 5.225}, "sites": [["La", "2a", 0, 0, 0], ["Mg", "8h", 0.1976, 0.4615, 0]], "relaxed_in": "r²SCAN", "starting_structure": "a calculated one from the Alexandria database"}, "values": {"sites": {"La": {"Vzz_1e21_V_per_m2": -2.43, "asymmetry": 0.0, "Vzz_axis": "along c", "isotope": "139La", "quadrupole_coupling_size_MHz": 12.1, "highest_NQR_line_MHz": 2.6}, "Mg": {"Vzz_1e21_V_per_m2": 0.33, "asymmetry": 0.59, "isotope": "25Mg", "quadrupole_coupling_size_MHz": 1.58, "highest_NQR_line_MHz": 0.446}}}, "ground_state": {"method": "r²SCAN", "program": "dft", "energy_above_hull_meV_per_atom": 66, "magnetic_order": "none"}, "notes_on_the_results": {"notes": ["At Mg, a coarser mesh of k-points may change the gradient by up to a quarter, or by 0.04 × 10²¹ V/m² where it is small."]}, "run_times": {"this_property": ["r²SCAN single point with electric field gradients (5 atoms, 3,072 k-points): 10 s on 16 vCPUs (Intel Xeon).", "r²SCAN single point with electric field gradients (5 atoms, 1,536 k-points): 21 s on 4 vCPUs (Intel Xeon).", "Together these used 4.1 vCPU-minutes."]}}